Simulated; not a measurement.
{"formula": "TmRhGe", "space_group": "Pnma", "property": "plasma frequency and Fermi velocity", "method": {"name": "r²SCAN", "program": "Our DFT code and BoltzTraP2 26.3.1", "known_error": "In our tests on 28 metals, its plasma frequencies missed the measured ones by 13% in the median and were mostly too high, most of all in the magnets Fe and FeSn, at 1.7 and 2.6 times the measured."}, "notes": ["BoltzTraP2 interpolated the bands from 168 irreducible k-points. The sums over the Fermi surface are at 300 K, without spin–orbit coupling. The plasma frequency is Drude's, unscreened. All electrons are taken to have one mean free path λ, which isn't calculated. Correlations that make electrons heavier are left out.", "The remaining notes are on the crystal's structure and ground state.", "Tm is calculated as trivalent, with its 4f electrons held in the core, so their moment and levels are left out. Its PAW file is pslibrary's, regenerated with an added f projector that was set by agreement with VASP."], "values": {"plasma_frequency_eV": 3.1, "rms_fermi_velocity_1e5_m_per_s": 4.34, "resistivity_times_mean_free_path_1e-16_ohm_m2": 23.2, "lowest_plasma_frequency_eV": 2.62, "highest_plasma_frequency_eV": 3.56, "resistivity_times_mean_free_path_along_best_axis_1e-16_ohm_m2": 17.0, "resistivity_times_mean_free_path_along_worst_axis_1e-16_ohm_m2": 29.8}, "structure": {"cell": {"a": 6.81, "b": 4.248, "c": 7.477}, "sites": [["Tm", "4c", 0.0041, 0.25, 0.1968], ["Rh", "4c", 0.1555, 0.25, 0.5669], ["Ge", "4c", 0.2862, 0.25, 0.8939]], "relaxed_in": "r²SCAN", "starting_structure": "a calculated one from the Materials Project"}, "ground_state": {"method": "r²SCAN", "program": "our DFT code", "energy_above_hull_meV_per_atom": 0, "magnetic_order_without_4f_moments": "none"}, "notes_on_the_results": {"notes": ["The plasma frequency is 3.56 eV along b, 3.05 along c and 2.62 along a, with a root mean square of 3.10. On their own k-mesh, these sums have 0.35 states per eV and atom at the Fermi level.", "The resistivity times λ is 17.0 × 10⁻¹⁶ Ω m² along b, 27.2 along c and 29.8 along a, with a harmonic mean of 23.2."]}, "run_times": {"this_property": ["Our DFT code, r²SCAN single point with band energies, 3 runs (12 atoms, 224 k-points): from 13 s (bands at 69 k-points) to 20 s (bands at 320 k-points) on 16 vCPUs (AMD EPYC), summing to 48 s.", "BoltzTraP2, band interpolation and Boltzmann transport, 2 runs (12 atoms, 8 bands): 4 s (69 irreducible k-points) and 4 s (168 irreducible k-points) on 4 vCPUs (AMD EPYC).", "Together these used 13 vCPU-minutes."]}}